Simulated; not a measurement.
{"film": "Pt", "face": "Pt(111)", "precursor": "Pt(CH3)2(CO)2", "co_reactants": ["CH3CH2OH"], "about": "A calculated cycle of thermal atomic layer deposition (ALD), in growth on one face of the film itself, so it says nothing of nucleation on another material. Its values are calculated, and use a measurement only where they say so. The precursor and the process may never have been tried, and volatility wasn't calculated. * marks an adsorbed species, (g) a gas and (s) a solid. Formulas show which atoms are joined, and no multiple bonds.", "caveat": "In rev-vdW-DF2's tests of this slab with Cl, CO and an adatom, a finer k-mesh than the energies' moved an energy of adsorption by up to 0.02 eV (1.5%), a wider cell (where the site was the same) by 0.03 eV (1.7%), and more held layers by 0.04 eV (2.7%), where the percentages are of those energies' mean size.", "series": ["Thermal ALD on Pt(111) with CH3CH2OH, in which the metal's precursor changes", "Thermal ALD on Pt(111) from Pt(CH3)2(CO)2, in which the co-reactant changes", "Thermal ALD from Pt(CH3)2(CO)2 and CH3CH2OH, in which the film or its face changes"], "conditions": "Pt(CH3)2(CO)2 at 10 Pa for 2 s, then CH3CH2OH at 100 Pa for 10 s, each followed by 5 s in vacuum.", "method": {"slab": "The slab was cut from the crystal at rev-vdW-DF2's lattice (a = 3.954 Å), and is 6.8 Å thick, with its lowest 50% of atoms held.", "dft": "Plane-wave PAW DFT in our DFT code. Each adsorbed fragment and each step was calculated alone on a slab about 11 to 14 Å wide. Learned potentials proposed poses and paths, and rev-vdW-DF2 gave the structures and the adsorbates' harmonic vibrations. r²SCAN+rVV10, optB88-vdW and RPBE are single points on those. optB88-vdW is close kin to rev-vdW-DF2, so their agreement shows little. RPBE has no dispersion, and can leave a molecule unbound on those structures, which acts as a false barrier to its landing, so its kinetics means little for bulky precursors.", "network": "The steps were listed by rule: the loss of each ligand, the scissions of small fragments, chosen transfers of H and of ligands, and the ways to volatile products. A step outside that list may be faster. A metal complex or silane that any of our cycles doses is taken only in the pose in which it lands, even where a step makes it on the face. Some have a form that is lower by 0.2 to about 2 eV, so such a step can be far too slow. A larger ligand breaks down only by the one or two routes that a rough search with the learned potential PET-MAD found easiest, and takes H in one order. That choice matters: for one Ru precursor, adding other cycles' carbon fragments cut the growth 7 to 600 times, and the precursor's own deposition thousands of times.", "rates": "Harmonic transition-state theory, on the adsorbates' own modes less a saddle's lowest, with those under 50 cm⁻¹ raised to that, and ideal gases with their full entropy. There's no tunnelling, and equivalent paths count once. Diffusion and a molecule's landing in its adsorbed state are assumed to have no barrier. An atom joins or leaves a solid, with no barrier, as a bare adatom. On a flat face a lone one usually lies well above the solid, so the last ligand may leave more easily at a real step or island. A metal atom can also do so with one of the face's O, as at a kink, and in a further run with one halogen. Either can give etching, which may or may not be real. Where DFT's layers of a compound film's own elements, or of Al or Zn, gather into islands, atoms also pass straight between those and the solids, which can speed etching as well as growth, though a step's values are a lone adatom's. Other atoms first have to leave theirs.", "simulation": "Our own mean-field rate equations, with 15 sites a nm² and nothing fitted to measurements, ran from the clean face for up to 100 cycles. Residues can go on building up for thousands, so even a growth that isn't marked as still changing may later fall, or stop. By-products never return, one with a metal, Si or B but no C or H leaves no faster than its vapour pressure in that functional allows (where it isn't also a reactant, and the calculated solids and 100 Pa of O2 can make it up; RPBE's is often many powers of ten above the others', and can give false etching), and the face keeps its structure. In a cycle, residues stay on top and block the face, and a solid that their chemical potentials favour is only noted. The precursor was also run by itself, on the steps that all its cycles on this face share, and once more with its metal's carbides, nitrides, oxides and phosphides free to grow and one atomic layer of the film within reach. Any carbon of its own can also become graphite, with no barrier, in a third such run, and in no other. In those three its own O, and its N except on a nitride, are crowded as its other fragments are. No other solid has a surface of its own, so the model can miss the growth of an oxide that ends a real window. The cycles ended sooner only where they repeated exactly, or were very slow to integrate. Any others are marked as still changing if their deposit varied by over 5% plus 0.005 atoms a nm² in the last 30, unless they swing. A swing's mean can depend on the time steps. Bare foreign adatoms that are under 1e-20 a site name no solid, unless the face also holds islands of them, or bare carbon chains.", "crowding": "A fragment's binding weakens as in DFT's layers of it, or of one with the same two or more atoms other than H, and steeply beyond the densest, which a small cell can make too sharp for a large ligand. Any other, and NH3, is raised by the layer's spreading pressure times its van der Waals footprint, and if it's volatile by at most its binding. Any attraction in DFT's layers is left out, unless single atoms gather into islands. A gas with a calculated vapour pressure counts as volatile above 1e-4 Pa, a sharp switch that can itself start or stop the growth. Only this cycle's own layers lend their curves, so another cycle on this face may crowd the same fragment differently. A molecule that may lie on top of the layer takes almost no room, so one that evaporates slowly can pile up past a layer. A metal complex's saddle is raised as its reactants are, and any other by the mean of its two sides. There are no hydrogen bonds between unlike species, so NH3 and H2O are hindered too much. In 5678 of our rev-vdW-DF2 calculations of a fragment or a saddle in a layer of another, made after this rule was chosen, the mean rise was 0.52 eV, and 0.80 eV by this rule, whose mean error was 0.50 eV (77% of the rises' mean size). 40% of those layers were of O, CO, Cl or F, and 75% on pure metals. A full layer can jam, since a step's products need their whole size in it, which can give a false lack of growth. Growth can be very sensitive to those sizes: making one residue 7% smaller cut one cycle's a hundredfold, and giving fragments that differ only in H their own sizes, in place of one, moved some onsets by over 200 K, in several functionals alike. The model also assumes that H crowds only H, that bare metal atoms crowd only each other, that a co-reactant's own O, N, halogen, Si, B, Al or Zn species crowd only each other (but for O beside a halide or oxide precursor), and that all the rest crowd each other. In DFT's layers those groups do crowd each other. The assumption stands in for a real layer's defects and for reactions on top of it, so the groups' amounts can add up to more than a real face holds. One further run has a single group. Where a layer was calculated in two cells, and its lone fragment binds more strongly in the wider one than in the narrower, that gain is left out, as is any smaller repulsion."}, "checks_against_measurements": ["This model missed our pass mark against published processes (70% of each outcome right, and temperatures within 50 K, better than guessing their median and 75% in order). So did an earlier version, whose cases guided its changes. It ran at its own doses, on flat faces, and is fitted to no case, but wasn't built blind to any. Growth counted, self-limited or not, at any temperature that the paper tried, unless one foreign solid stayed favoured. The figures are rev-vdW-DF2's. Its new cases are too few for a pass. Of 6 processes that grew the metal, it grew it in 3, but all of those are just old cases with one more dose. In 6 that grew an oxide or a nitride, it grew no metal, but nothing else either. For 7 precursors, its temperatures of decomposition were a mean 219 K from the published ones (42% of the absolute temperature; +162 K with its sign), or 120 K (23%; +40 K) if their carbon can become graphite, against 85 K for guessing their median. Many of the published ones are only upper bounds, and one is disputed. On the old cases, which are no test of the changes, it grew the metal in 19 of the 24 that did (RPBE in 4, and rev-vdW-DF2 in 2 if every adsorbate crowds every other), and wrongly in 3 of the 11 that didn't. It was off by 78 K (16%; +58 K) in 18 lowest reported temperatures of growth, against 47 K for guessing, and by 267 K (50%; +255 K) in 8 of decomposition, or 126 K (24%; +37 K) with graphite, against 86 K. Temperatures outside 50 to 650 °C count as those ends, and without graphite 9 of the 15 precursors didn't decompose below 650 °C. Most of the processes that grew the metal burn the ligands of Ru, Rh or Ir, and none confirms the model's growth from a chloride, or of a silicide or an aluminide.", "The model also missed our pass mark on published processes for Co, Cu, Ni, Pt, W and four nitrides, with no silicide or aluminide among them. They were listed beforehand, but the model was then changed after runs on closely related cycles, and a few weren't calculated. In rev-vdW-DF2 it grew the metal in 13 of 15 that did (7 if every adsorbate crowds every other, and 4 in RPBE), though two of those were only a Cu precursor's own decomposition. The count stayed at 13 until more of nitrogen's steps were added, which made it 14, but that came after these results had been seen, so the gain is no test. It grew the metal in just 2 of 12 more that had been set aside as poorer tests. It grew a conducting nitride in 2 of 10 that did, and only from 450 °C. Of 28 that gave an oxide, another nitride or nothing, it wrongly grew the conductor in 11 (4 with that crowding), and nothing in 14. With O₂ or O₃ as the only co-reactant, all 12 processes of Co, Cu, Ni and W really gave oxides, but it gave the metal in 7. It was off by a mean 122 K (23% of the absolute temperature; +89 K with its sign) in 11 lowest reported temperatures of growth, most of all on the nitrides, against 79 K for guessing their median. In 11 temperatures of decomposition, many only bounds and none on Cu or Ni, it was off by 264 K (51%; +264 K), or 135 K (26%; +84 K) with graphite, against 66 K. Those figures count as 650 °C the 2 that didn't grow below that, and the 7 that didn't decompose (1 with graphite).", "Against the tabulated enthalpies of 26 whole reactions of 12 precursors (halides, carbonyls and RuO₄), for each molecule of precursor, the mean absolute error was 1.57 eV (47% of the mean size) in rev-vdW-DF2, 1.59 (47%) in r²SCAN+rVV10, 1.94 (57%) in optB88-vdW and 1.76 (52%) in RPBE. Every one was too far uphill in every method, so the methods' spread doesn't show this error. VASP repeated three of them in all but RPBE, and was a further 0.05 to 0.36 eV uphill (2% to 13% of the error). In rev-vdW-DF2, 93 differences between them of over 0.3 eV (5.1 on average) were 15% off, and 95% had the right sign. So rev-vdW-DF2 missed our pass mark (0.5 eV and 15%). For 3 that burn two precursors' ligands, the mean absolute error was 5.53 eV (8.9% of the mean size) in rev-vdW-DF2, 4.46 (7.1%) in r²SCAN+rVV10, 5.67 (9.1%) in optB88-vdW and 4.88 (7.8%) in RPBE. So rev-vdW-DF2 missed our pass mark (the same).", "Against 15 barriers of small molecules on Ru, Rh, Ir and NiAl, derived from measurements (three are those of functionals that match molecular beams, one of them RPBE), the mean absolute error was 0.41 eV (46% of the mean size) in rev-vdW-DF2, 0.50 (55%) in r²SCAN+rVV10, 0.35 (39%) in optB88-vdW and 0.16 (18%) in RPBE. On average rev-vdW-DF2 put the 7 from the gas 0.56 eV (77%) too low, the 5 splittings on the surface 0.29 eV (31%) too low and the 3 recombinations 0.28 eV (22%) too high. In rev-vdW-DF2, 29 differences between them of over 0.2 eV (0.87 on average) were 58% off, and 86% had the right sign. So rev-vdW-DF2 missed our pass mark (0.2 eV and 25%, with differences under 50% off and 85% right in sign). RPBE met it. Trends between faces are barely tested. No measured case had a halogen, a precursor or a large ligand, or was on Mo or a silicide.", "Against 9 binding energies of H, O and small molecules on Ru, Rh and Ir, derived from measurements, the mean absolute error was 0.33 eV (29% of the mean size) in rev-vdW-DF2, 0.49 (43%) in r²SCAN+rVV10, 0.33 (29%) in optB88-vdW and 0.29 (25%) in RPBE. In rev-vdW-DF2, all of them were too strong. RPBE's error is mostly that of NH₃ and two alkanes, which it binds too weakly or not at all. In rev-vdW-DF2, 7 differences between them of over 0.2 eV (0.61 on average) were 25% off, and 100% had the right sign. So rev-vdW-DF2 missed our pass mark (0.2 eV and 25%, with differences under 50% off and 85% right in sign). Trends between faces are barely tested. No measured case had a halogen, a precursor or a large ligand, or was on Mo or a compound."], "this_network": {"fragments": 54, "steps": {"with a saddle": 81, "with no saddle on their lowest proposed path": 4, "with an estimated top": 1, "left out for want of a value": 1}, "layers": 10, "left_out": ["CH3OH* → CH3* + OH*"]}, "how_steps_are_given": "Each functional's list is the reaction energy and the barrier (electronic, in eV), and log10 of the rate constant per second at 200, 300 and 400 °C. All are for the bare face, and count from reactants that lie apart, so crowding changes them. A rate is the constant times each reactant's coverage, and a landing's is for one site at its dose's pressure. The bonds and the prefactor are rev-vdW-DF2's, and the prefactor goes with the electronic barrier at 300 °C. The lists of fastest steps rank only scissions, chosen transfers and desorption, and not additions or most other reverse steps, which may be faster.", "cycle": {"simulation": "rev-vdW-DF2's at 125 °C", "outcome": "unlimited growth, with solid C favoured", "its last cycle's balance for each Pt atom, to two figures, without traces but with side reactions, which an endless supply of gas can make huge": "Pt(CH3)2(CO)2(g) → Pt(s) + 0.74 C2H2(g) + 2 CO(g) + 1.2 H2(g) + 0.51 CH4(g)", "doubt": "For its gases to leave at 125 °C, the model's crowding has to weaken their binding: C2H2's by at least 1.2 eV. On a real face they may stay, or react in another way.", "route": "One closed route along that cycle's net flows, for one unit of Pt. Others run beside it, so its net reaction needn't be the balance. On balance this route takes up no CH3CH2OH.", "net": {"reaction": "Pt(CH3)2(CO)2(g) → Pt(s) + 1/3 C2H2(g) + 2 CO(g) + 4/3 CH4(g)", "electronic energy, and free energy at 200, 300 and 400 °C with each gas at 1 bar, in eV": {"rev-vdW-DF2": [0.72, -1.02, -1.35, -1.67], "r²SCAN+rVV10": [0.78, -0.97, -1.3, -1.62], "optB88-vdW": [0.67, -1.07, -1.4, -1.72], "RPBE": [0.82, -0.93, -1.26, -1.58]}, "agreement": "The functionals agree on the sign at 300 °C, where they differ by up to 0.14 eV, or 11% of its mean size.", "by_other_methods": {"about": "Enthalpy at 298 K, partly from measurement. The gases and the solid's free atoms are in each method, in Gaussians, with rev-vdW-DF2's vibrations. The atoms condense by their elements' measured enthalpies of sublimation (CRC Handbook, 2000), and a compound forms from its elements in rev-vdW-DF2. It has no spin–orbit coupling, whose lowering of a heavy atom would put deposition further downhill. No rate or simulation uses it. Against the tabulated enthalpies of 12 reductions of gaseous halides and oxides by H₂, the mean absolute error was 0.46 eV (20% of the mean size) in ωB97M-V, 0.55 (23%) in ωB97M(2) and 0.35 (15%) in CCSD(T). So ωB97M-V missed our pass mark (0.5 eV and 15%). On the 26 reactions by which the slabs' methods were checked, the mean absolute error was 0.72 eV (21% of the mean size) in ωB97M-V, 0.85 (25%) in ωB97M(2) and 0.32 (9.4%) in CCSD(T). On the 3 that burn ligands, the mean absolute error was 1.68 eV (2.7% of the mean size) in ωB97M-V, 1.68 (2.7%) in ωB97M(2) and 0.32 (2.1%) in CCSD(T) (on the 1 that gave a value). No scored case had Rh or Ir.", "enthalpy_at_25_°C_eV": {"CCSD(T)": -0.12, "ωB97M-V": -0.46, "ωB97M(2)": 0.04}}}, "doses": [{"dose": "Pt(CH3)2(CO)2", "sum": "Pt(CH3)2(CO)2(g) → Pt(s) + 1/3 C2H2(g) + 2 CO(g) + 4/3 CH4(g)", "steps": [{"step": "Pt(CH3)2(CO)2(g) → Pt(CH3)2(CO)2*", "rev-vdW-DF2": [-2.74, 0.0, 3.7, 3.6, 3.6], "r²SCAN+rVV10": [-3.23, 0.0, 3.7, 3.6, 3.6], "optB88-vdW": [-2.74, 0.0, 3.7, 3.6, 3.6], "RPBE": [-1.11, 0.0, 3.7, 3.6, 3.6]}, {"step": "Pt(CH3)2(CO)2* → Pt(CH3)2(CO)* + CO*", "rev-vdW-DF2": [-0.3, 0.1, 12.1, 12.3, 12.5], "r²SCAN+rVV10": [-0.38, 0.07, 12.5, 12.7, 12.7], "optB88-vdW": [-0.23, 0.11, 12.0, 12.2, 12.4], "RPBE": [-0.32, 0.09, 12.3, 12.5, 12.6], "bonds_at_the_saddle": "Pt–C 2.56 Å", "log10_prefactor": 13.2}, {"step": "Pt(CH3)2(CO)* → Pt(CH3)2* + CO*", "rev-vdW-DF2": [-0.24, 0.25, 9.9, 10.4, 10.7], "r²SCAN+rVV10": [-0.27, 0.19, 10.6, 11.0, 11.2], "optB88-vdW": [-0.21, 0.23, 10.1, 10.5, 10.9], "RPBE": [-0.26, 0.27, 9.7, 10.2, 10.6], "bonds_at_the_saddle": "Pt–C 2.80 Å", "log10_prefactor": 12.6}, {"step": "Pt(CH3)2* → Pt(CH3)* + CH3*", "note": "Its lowest proposed path had no saddle. Any further barrier is the height of a pose on that path over the lowest one.", "rev-vdW-DF2": [-0.04, 0.41, 8.5, 9.1, 9.6], "r²SCAN+rVV10": [-0.14, 0.34, 9.2, 9.8, 10.2], "optB88-vdW": [-0.01, 0.45, 8.0, 8.8, 9.3], "RPBE": [0.06, 0.61, 6.4, 7.4, 8.2], "log10_prefactor": 12.8}, {"step": "CO* → CO(g)", "times": "2", "rev-vdW-DF2": [1.92, 1.92, -3.7, -0.2, 2.2], "r²SCAN+rVV10": [2.15, 2.15, -6.1, -2.2, 0.5], "optB88-vdW": [1.82, 1.82, -2.6, 0.7, 2.9], "RPBE": [1.41, 1.41, 1.8, 4.3, 6.0], "log10_prefactor": 16.7}, {"step": "CH3* → CH2* + H*", "times": "2/3", "rev-vdW-DF2": [0.09, 0.7, 5.6, 6.7, 7.5], "r²SCAN+rVV10": [-0.02, 0.63, 6.4, 7.3, 8.0], "optB88-vdW": [0.22, 0.83, 4.2, 5.6, 6.5], "RPBE": [0.28, 0.88, 3.7, 5.2, 6.2], "bonds_at_the_saddle": "C–H 1.54 Å", "log10_prefactor": 12.9}, {"step": "CH2* → CH* + H*", "times": "2/3", "rev-vdW-DF2": [-0.62, 0.18, 12.1, 12.3, 12.4], "r²SCAN+rVV10": [-0.77, 0.08, 13.0, 13.1, 13.1], "optB88-vdW": [-0.5, 0.28, 11.0, 11.3, 11.6], "RPBE": [-0.52, 0.27, 11.2, 11.5, 11.7], "bonds_at_the_saddle": "C–H 1.35 Å", "log10_prefactor": 13.9}, {"step": "Pt(CH3)* + H* → Pt* + CH4*", "note": "Its top is the highest of several saddles.", "rev-vdW-DF2": [0.35, 0.47, 7.8, 8.8, 9.5], "r²SCAN+rVV10": [0.49, 0.62, 6.2, 7.5, 8.4], "optB88-vdW": [0.21, 0.42, 8.3, 9.2, 9.9], "RPBE": [0.16, 0.35, 9.1, 9.8, 10.4], "bonds_at_the_saddle": "Pt–C 2.13 Å, C–H 1.56 Å", "log10_prefactor": 12.9}, {"step": "CH3* + H* → CH4*", "times": "1/3", "rev-vdW-DF2": [0.12, 0.78, 4.8, 6.3, 7.3], "r²SCAN+rVV10": [0.29, 0.86, 3.9, 5.6, 6.8], "optB88-vdW": [0.03, 0.81, 4.5, 6.1, 7.2], "RPBE": [-0.21, 0.77, 4.9, 6.4, 7.5], "bonds_at_the_saddle": "C–H 1.48 Å", "log10_prefactor": 13.2}, {"step": "CH4* → CH4(g)", "times": "4/3", "rev-vdW-DF2": [0.15, 0.15, 11.4, 11.5, 11.6], "r²SCAN+rVV10": [0.21, 0.21, 10.8, 11.0, 11.1], "optB88-vdW": [0.19, 0.19, 11.0, 11.1, 11.2], "RPBE": [-0.11, 0.0, 13.0, 13.1, 13.1], "log10_prefactor": 12.9}, {"step": "2 CH* → C2H2*", "times": "1/3", "note": "Its lowest proposed path had no saddle. Any further barrier is the height of a pose on that path over the lowest one.", "rev-vdW-DF2": [0.65, 1.58, -3.9, -0.9, 1.2], "r²SCAN+rVV10": [0.79, 1.68, -5.0, -1.8, 0.4], "optB88-vdW": [0.61, 1.58, -3.9, -0.9, 1.2], "RPBE": [0.66, 1.61, -4.2, -1.2, 0.9], "log10_prefactor": 13.0}, {"step": "C2H2* → C2H2(g)", "times": "1/3", "rev-vdW-DF2": [2.7, 2.7, -10.9, -6.0, -2.6], "r²SCAN+rVV10": [3.07, 3.07, -14.9, -9.3, -5.4], "optB88-vdW": [2.54, 2.54, -9.2, -4.6, -1.4], "RPBE": [1.91, 1.91, -2.5, 0.9, 3.3], "log10_prefactor": 17.7}, {"step": "Pt* → Pt(s)", "reaction_energy_eV": {"rev-vdW-DF2": -1.16, "r²SCAN+rVV10": -1.13, "optB88-vdW": -1.11, "RPBE": -1.03}}]}]}, "competing_reactions": {"fastest_steps_of_each_reactant_and_ligand": {"Pt(CH3)2(CO)2*": [{"step": "Pt(CH3)2(CO)2* → Pt(CH3)2(CO)* + CO*", "values": "as above"}, {"step": "Pt(CH3)2(CO)2* → Pt(CH3)(CO)2* + CH3*", "rev-vdW-DF2": [-0.27, 0.73, 5.4, 6.6, 7.5], "r²SCAN+rVV10": [-0.44, 0.62, 6.5, 7.6, 8.3], "optB88-vdW": [-0.19, 0.81, 4.5, 5.9, 6.9], "RPBE": [-0.17, 0.99, 2.6, 4.4, 5.6], "bonds_at_the_saddle": "Pt–C 2.30 Å", "log10_prefactor": 13.1}, {"step": "Pt(CH3)2(CO)2* + H* → Pt(CH3)(CO)2* + CH4*", "rev-vdW-DF2": [-0.14, 0.83, 4.7, 6.3, 7.4], "r²SCAN+rVV10": [-0.14, 0.89, 4.0, 5.7, 6.9], "optB88-vdW": [-0.16, 0.85, 4.4, 6.0, 7.2], "RPBE": [-0.38, 0.86, 4.4, 6.0, 7.1], "bonds_at_the_saddle": "Pt–C 2.30 Å, C–H 1.54 Å", "log10_prefactor": 13.6}, {"step": "Pt(CH3)2(CO)2* → Pt(CH3)2(CO)2(g)", "rev-vdW-DF2": [2.74, 2.74, -10.2, -5.3, -1.9], "r²SCAN+rVV10": [3.23, 3.23, -15.4, -9.6, -5.5], "optB88-vdW": [2.74, 2.74, -10.3, -5.3, -1.9], "RPBE": [1.11, 1.11, 7.2, 9.0, 10.3], "log10_prefactor": 18.8}], "CH3CH2OH*": [{"step": "CH3CH2OH* → CH3CH2OH(g)", "rev-vdW-DF2": [0.68, 0.68, 9.6, 10.7, 11.5], "r²SCAN+rVV10": [0.87, 0.87, 7.6, 9.0, 10.0], "optB88-vdW": [0.73, 0.73, 9.0, 10.2, 11.0], "RPBE": [-0.12, 0.0, 13.0, 13.1, 13.1], "log10_prefactor": 16.7}, {"step": "CH3CH2OH* → CH3CHOH* + H*", "rev-vdW-DF2": [-0.29, 0.58, 8.3, 9.2, 9.8], "r²SCAN+rVV10": [-0.41, 0.58, 8.3, 9.2, 9.8], "optB88-vdW": [-0.2, 0.67, 7.3, 8.3, 9.0], "RPBE": [-0.12, 0.63, 7.7, 8.6, 9.3], "bonds_at_the_saddle": "C–H 1.59 Å", "log10_prefactor": 14.2}, {"step": "CH3CH2OH* → CH3CH2O* + H*", "rev-vdW-DF2": [0.45, 0.84, 5.1, 6.4, 7.3], "r²SCAN+rVV10": [0.22, 0.86, 4.8, 6.2, 7.1], "optB88-vdW": [0.54, 0.88, 4.6, 6.0, 6.9], "RPBE": [0.8, 0.89, 4.6, 6.0, 6.9], "bonds_at_the_saddle": "O–H 1.64 Å", "log10_prefactor": 13.7}], "CH3*": [{"step": "CH3* → CH2* + H*", "values": "as above"}, {"step": "CH3* → CH3(g)", "rev-vdW-DF2": [2.28, 2.28, -7.2, -3.2, -0.5], "r²SCAN+rVV10": [2.24, 2.24, -6.8, -2.9, -0.2], "optB88-vdW": [2.25, 2.25, -6.9, -3.0, -0.3], "RPBE": [1.75, 1.75, -1.6, 1.4, 3.5], "log10_prefactor": 16.8}], "CO*": [{"step": "CO* → CO(g)", "values": "as above"}, {"step": "CO* → C* + O*", "rev-vdW-DF2": [1.74, 3.55, -25.0, -18.5, -13.9], "r²SCAN+rVV10": [1.47, 3.54, -24.9, -18.4, -13.8], "optB88-vdW": [1.81, 3.63, -25.8, -19.2, -14.5], "RPBE": [2.13, 3.86, -28.3, -21.2, -16.2], "bonds_at_the_saddle": "C–O 1.90 Å", "log10_prefactor": 12.7}]}, "the_precursor_alone": {"about": "One dose and purge of the precursor on the clean face at 400 °C, in rev-vdW-DF2's simulation.", "gases_given_off_less_taken_up_per_nm2": {"CO(g)": 50000, "H2(g)": 35000, "C2H2(g)": 20000, "CH4(g)": 10000, "CH3(g)": 37, "C2H4(g)": 13}, "left_on_each_nm2": {"C*": 3.7, "C2*": 0.81, "CHC*": 0.075}, "one_of_its_routes": "Pt(CH3)2(CO)2(g) → Pt(s) + 1/2 C2H2(g) + 2 CO(g) + 1/2 H2(g) + CH4(g)", "steps": [{"step": "Pt(CH3)2(CO)2(g) → Pt(CH3)2(CO)2*", "values": "as above"}, {"step": "Pt(CH3)2(CO)2* → Pt(CH3)2(CO)* + CO*", "values": "as above"}, {"step": "Pt(CH3)2(CO)* → Pt(CH3)2* + CO*", "values": "as above"}, {"step": "Pt(CH3)2* → Pt(CH3)* + CH3*", "values": "as above"}, {"step": "CO* → CO(g)", "times": "2", "values": "as above"}, {"step": "CH3* → CH2* + H*", "values": "as above"}, {"step": "CH2* → CH* + H*", "values": "as above"}, {"step": "Pt(CH3)* + H* → Pt* + CH4*", "values": "as above"}, {"step": "CH4* → CH4(g)", "values": "as above"}, {"step": "2 CH* → C2H2*", "times": "1/2", "values": "as above"}, {"step": "C2H2* → C2H2(g)", "times": "1/2", "values": "as above"}, {"step": "2 H* → H2*, with no saddle by assumption", "times": "1/2", "note": "Many starts of H2* fell apart as they relaxed on the learned potential PET-MAD, so the simulation lets it split and rejoin with no saddle, beside any path that has one. DFT didn't test that.", "reaction_energy_eV": {"rev-vdW-DF2": 0.86, "r²SCAN+rVV10": 1.13, "optB88-vdW": 0.69, "RPBE": 0.65}}, {"step": "H2* → H2(g)", "times": "1/2", "rev-vdW-DF2": [0.06, 0.06, 11.6, 11.6, 11.5], "r²SCAN+rVV10": [0.08, 0.08, 11.4, 11.4, 11.3], "optB88-vdW": [0.07, 0.07, 11.5, 11.5, 11.4], "RPBE": [-0.04, 0.0, 12.7, 12.4, 12.3], "log10_prefactor": 12.1}, {"step": "Pt* → Pt(s)", "values": "as above"}]}, "by_thermodynamics": {"about": "Each reactant's most favourable overall reaction by itself or with the film, whatever its rate, among the calculated solids and this network's gases, by rev-vdW-DF2's free energy at 300 °C.", "Pt(CH3)2(CO)2": {"reaction": "Pt(CH3)2(CO)2(g) → Pt(s) + 3/2 C(s) + CO2(g) + 3/2 CH4(g)", "electronic energy, and free energy at 200, 300 and 400 °C with each gas at 1 bar, in eV": {"rev-vdW-DF2": [-2.82, -3.36, -3.47, -3.57], "r²SCAN+rVV10": [-2.94, -3.48, -3.59, -3.69], "optB88-vdW": [-2.75, -3.29, -3.4, -3.5], "RPBE": [-2.19, -2.73, -2.84, -2.94]}, "agreement": "The functionals agree on the sign at 300 °C, where they differ by up to 0.75 eV, or 23% of its mean size."}, "CH3CH2OH": {"reaction": "CH3CH2OH(g) → 1/2 CO2(g) + 3/2 CH4(g)", "electronic energy, and free energy at 200, 300 and 400 °C with each gas at 1 bar, in eV": {"rev-vdW-DF2": [-0.68, -1.36, -1.48, -1.6], "r²SCAN+rVV10": [-0.68, -1.36, -1.48, -1.6], "optB88-vdW": [-0.71, -1.4, -1.52, -1.63], "RPBE": [-0.92, -1.61, -1.72, -1.84]}, "agreement": "The functionals agree on the sign at 300 °C, where they differ by up to 0.24 eV, or 15% of its mean size."}}, "decomposition_in_the_gas": {"method": "Single points in Gaussian bases in our DFT code, on PBE0-D3(BJ) structures, for the single steps that a search with the learned potential OrbMol-v2 found likeliest. Saddles have transition-state theory's rates, and bonds that break without one a ceiling, from rejoining at every collision. The rates are for 10 Pa of the vapour in 100 Pa of N2, and are forward ones alone, so less is lost where the products rejoin. Surfaces, chains and routes of several steps aren't counted, and can be far faster. Against 5 measured rates of silanes' and aluminium alkyls' eliminations at high pressure, the rates were off by a mean factor of 18.1 in ωB97M-V, 19.8 in PBE0-D3(BJ) and 86.0 in r²SCAN-D4. As free-energy barriers, in ωB97M-V, 8 differences between them of over 0.2 eV (0.68 on average) were 29% off, and 100% had the right sign. So ωB97M-V missed our pass mark (tenfold, with differences under 50% off and 85% right in sign). No transition metal's rate was checked, nor the slowing at low pressure. These rates aren't in the simulation.", "Pt(CH3)2(CO)2": {"fastest_at_400_°C": "Pt(CH3)2(CO)2 → Pt(CH3)2(CO) + CO", "log10 of a ceiling on the calculated channels' forward rate per second at 200, 300 and 400 °C": {"ωB97M-V": [2.3, 4.1, 5.1], "PBE0-D3(BJ)": [1.0, 3.3, 4.6], "r²SCAN-D4": [0.5, 3.0, 4.4], "ωB97M(2)": [1.6, 3.6, 4.8], "CCSD(T)": [2.5, 4.2, 5.2]}}, "CH3CH2OH": {"fastest_at_400_°C": "CH3CH2OH → C2H4 + H2O", "log10 of the calculated channels' forward rate per second at 200, 300 and 400 °C": {"ωB97M-V": [-16.4, -11.2, -7.5], "PBE0-D3(BJ)": [-16.1, -10.9, -7.2], "r²SCAN-D4": [-14.7, -9.7, -6.2], "ωB97M(2)": [-16.9, -11.6, -7.8], "CCSD(T)": [-17.1, -11.8, -7.9]}}}}, "simulated_growth": {"about": "Simulated every 25 °C. Growth is the metal's atoms a nm² in the last cycle, and counts from 0.15. It's unlimited, as in chemical vapour deposition, if it's over 30 or if a dose of the precursor by itself still deposits over a quarter as much after 200 to 1,900 s of it, on the shared steps, which lack any traps or routes that this cycle's add. That deposit may then still be changing, by tenfold or more. What one reactant deposits otherwise is named at about that share, and etching is a net loss of the metal. Such rates assume an endless supply of gas. Self-limited growth needn't be saturated, since the cycle may clear the residues that stop a reactant by itself. A window is where growth is self-limited, the metal's share of the deposit is within 9 at.% of the film's, the precursor doesn't go on depositing with its residues, and no foreign solid is named. One is named only if it's favoured at the end of every dose (in unlimited growth, of the precursor's), among the elements and the incomplete set of compounds, nearly all binary, that were calculated. The face also has to hold over one atom a nm² of each of its foreign elements, even if only in whole ligands, so a solid may be favoured within a window too. Of several, the one that gains most for each of its atoms is named, though another may be more stable. Wherever growth passed those tests as self-limited, up to five cycles were also run with the precursor's dose 100 times as long, and likewise with that of any co-reactant with Al or Zn. The precursor's part of a deposit is its metal, and that co-reactant's is all the rest. Unless that part was then under 4.5 atoms a nm², or under 7.5 times the usual growth, whole runs followed with the dose 10 and 100 times as long, and one that swings gives its mean. A rise from one length to the next is steep if each usual dose's length adds over 0.15 atoms a nm², and over a quarter of the usual growth. Growth doesn't count as self-limited where that part passes 45 atoms a nm² (80 for the precursor on a metal, with a co-reactant of Si or B, or with one of Al or Zn where the precursor alone deposits under 0.15) with or after a steep rise, even if it then levels off. Where the hundredfold dose gave under 45, but over 13.5 and over 22.5 times the usual growth, a dose 1,000 times as long was run too, which counts only if its own rise is steep. All those runs start from the clean face, which a longer dose can poison sooner, so a rise can be missed. The amounts are given up to 400 °C, and not for the further runs. All four functionals put every checked deposition from a halide, a carbonyl or RuO4 too far uphill, by about half of its enthalpy's mean size, so a lack of growth, or etching, may be false even where they agree.", "doubt": "The precursor's carbon has no sink in the model's main runs, so any that stays shuts the face, and limits the growth by assumption. A lack of deposition by the precursor alone, or a window's upper end, is therefore no sign that it's stable. In the other limit, if its carbon can also become graphite with no barrier, which may be too easy, the precursor alone first goes on depositing at 125 °C in rev-vdW-DF2. Only bare C atoms and chains become graphite, so any other fragments can jam the face, and delay that by over 100 K.", "rev-vdW-DF2": {"outcomes": {"50 to 100 °C": "no growth of Pt, with solid C favoured", "125 to 650 °C": "unlimited growth, with solid C favoured"}, "°C": [100, 150, 200, 250, 300, 350, 400], "Pt in a cycle": [0.07, 1.2, 35, 380, 2500], "Pt from the precursor alone, with no sink for its carbon": [0.071, 1.4, 34, 380, 2500], "Pt from the precursor alone, if its residues can form solids, and its carbon graphite, with no barrier": [0.071, 1.4, 38, 430, 3200, 17000, 66000], "earlier_cycles_that_did_grow_where_the_last_doesn't,_if_ten_or_more": {"50 °C": 19}, "C left in broken ligands by its first dose": [10, 11, 11, 11, 9.7], "at_100_°C_where_the_cycles_give_no_growth": {"left_on_each_nm2": {"CH2C*": 5.2, "CH3C*": 0.27, "CH*": 0.11}, "most_limiting_step": "C2H2* → C2H2(g), in the dose and purge of Pt(CH3)2(CO)2. Its barrier on the bare face is 2.70 eV. Made ten times faster both ways, it raises the growth a few cycles later from 0.07 to 0.14, the most of 18 tried that pile up no residue. Over the last 20 of 200 more cycles the mean growth is 0.14 with that haste, and 0.07 without."}}, "r²SCAN+rVV10": {"outcomes": {"50 to 100 °C": "no growth of Pt, with solid C favoured", "125 to 650 °C": "unlimited growth, with solid C favoured"}, "°C": [100, 150, 200, 250, 300, 350, 400], "Pt in a cycle": [0.15, 1.5, 13, 120, 870, 2000], "Pt from the precursor alone, with no sink for its carbon": [0.077, 1.4, 6.0, 92, 670, 1900], "Pt from the precursor alone, if its residues can form solids, and its carbon graphite, with no barrier": [0.078, 1.5, 17, 190, 1600, 10000, 52000], "still_changing_in_the_last_cycle": "50 to 75 °C", "earlier_cycles_that_did_grow_where_the_last_doesn't,_if_ten_or_more": {"50 °C": 31, "75 °C": 23, "100 °C": 32}, "C left in broken ligands by its first dose": [7.0, 12, 11, 11, 12, 10, 9.3], "at_100_°C_where_the_cycles_give_no_growth": {"left_on_each_nm2": {"CH3C*": 4.6, "CH2C*": 1.9, "H*": 1.5, "CH*": 0.44}, "most_limiting_step": "Pt(CH3)2(CO)2* → Pt(CH2)(CH3)(CO)2* + H*, in the dose and purge of Pt(CH3)2(CO)2. Its barrier on the bare face is 0.72 eV. Made ten times faster both ways, it raises the growth a few cycles later from 0.15 to 0.37, the most of 17 tried that pile up no residue. Over the last 20 of 200 more cycles the mean growth is 0.33 with that haste, and 0.15 without."}}, "optB88-vdW": {"outcomes": {"50 to 100 °C": "no growth of Pt, with solid C favoured", "125 to 650 °C": "unlimited growth, with solid C favoured"}, "°C": [100, 150, 200, 250, 300, 350, 400], "Pt in a cycle": [0.083, 1.5, 81, 930, 5900, 22000], "Pt from the precursor alone, with no sink for its carbon": [0.12, 3.1, 85, 940, 5900, 22000], "Pt from the precursor alone, if its residues can form solids, and its carbon graphite, with no barrier": [0.12, 3.2, 92, 1000, 6800, 32000, 90000], "still_changing_in_the_last_cycle": "50 to 75 °C", "earlier_cycles_that_did_grow_where_the_last_doesn't,_if_ten_or_more": {"50 °C": 14, "75 °C": 74, "100 °C": 35}, "C left in broken ligands by its first dose": [11, 11, 11, 11, 9.9, 6.0], "at_100_°C_where_the_cycles_give_no_growth": {"left_on_each_nm2": {"CH2C*": 5.4}, "most_limiting_step": "None was confirmed. Making 2 CH* → C2H2* ten times faster both ways raises the growth a few cycles later from 0.083 to 0.15, the most of 15 tried that pile up no residue, but that gain fades. Over the last 20 of 200 more cycles the mean growth is 0.092 with that haste, and 0.081 without. No other step was followed so long."}}, "RPBE": {"outcomes": {"50 to 75 °C": "no growth of Pt, with solid C favoured", "100 to 650 °C": "unlimited growth, with solid C favoured"}, "°C": [100, 150, 200, 250, 300, 350, 400], "Pt in a cycle": [0.19, 0.95, 4.8, 67, 100, 380, 1100], "Pt from the precursor alone, with no sink for its carbon": [0.14, 0.5, 1.5, 34, 100, 380, 1100], "Pt from the precursor alone, if its residues can form solids, and its carbon graphite, with no barrier": [0.14, 1.8, 22, 180, 840, 4500, 22000], "still_changing_in_the_last_cycle": "150 to 175 °C", "C left in broken ligands by its first dose": [4.7, 4.4, 3.9, 6.0, 3.0, 3.1, 3.2], "at_75_°C_where_the_cycles_give_no_growth": {"left_on_each_nm2": {"CH*": 4.7}, "most_limiting_step": "2 CH* → C2H2*, in the dose and purge of Pt(CH3)2(CO)2. Its barrier on the bare face is 1.61 eV. Made ten times faster both ways, it raises the growth a few cycles later from 0.051 to 0.16, the most of 13 tried that pile up no residue. Over the last 20 of 200 more cycles the mean growth is 0.17 with that haste, and 0.051 without."}}, "rev-vdW-DF2, if every adsorbate crowds every other": {"50 °C": "no growth of Pt, with solid C favoured", "75 °C": "unlimited growth, with solid C favoured", "100 to 150 °C": "self-limited growth, with solid C favoured", "175 °C": "growth, with solid C favoured; the deposit rises steeply with a longer dose of Pt(CH3)2(CO)2, to several layers", "200 to 650 °C": "unlimited growth, with solid C favoured"}}, "one_simulated_cycle": {"about": "Cycle 100 of rev-vdW-DF2's simulation at 125 °C, on each nm². Only the largest amounts are given.", "doses": [{"dose": "Pt(CH3)2(CO)2", "gases_given_off_less_taken_up": {"CO(g)": 0.39, "Pt(CH3)2(CO)2(g)": -0.2, "H2(g)": 0.18, "C2H2(g)": 0.13, "CH4(g)": 0.1}, "left_after_its_purge": {"CH2C*": 5.2, "CH3C*": 0.16, "CH*": 0.098}}, {"dose": "CH3CH2OH", "gases_given_off_less_taken_up": {"H2(g)": 0.067, "C2H2(g)": 0.018}, "left_after_its_purge": {"CH2C*": 5.4}}]}, "simulated_window_up_to_400_°C": {"rev-vdW-DF2": "none", "r²SCAN+rVV10": "none", "optB88-vdW": "none", "RPBE": "none", "agreement": "No functional has one.", "rev-vdW-DF2, if every adsorbate crowds every other": "none", "rev-vdW-DF2, if the steps whose tops weren't found have no barrier": "none"}}